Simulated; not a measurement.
{"formula": "CsAlP2Se2S5", "space_group": "C2", "property": "band gap", "method": {"name": "HSE06, without phonons or spin–orbit coupling, but for the values that name the coupling", "program": "dft", "known_error": "In our tests on 150 semiconductors to which it gave 1 to 4 eV, HSE06 missed the measured gap by 0.3 eV on average, and was up to about 1 eV too narrow in ionic ones."}, "notes": ["HSE06's band edges were sought on its k-mesh, at points where the ground state's bands lie at or near their edges, and where its own levels pointed to a narrower gap. So a place that symmetry doesn't fix is usually taken from those bands, and is only rough.", "Coordinates of k are in the reciprocal axes of the conventional cell."], "structure": {"cell": {"a": 8.661, "b": 9.902, "c": 6.72, "beta": 95.25}, "sites": [["Cs", "2a", 0, 0, 0], ["Al", "2b", 0, 0.5942, 0.5], ["P", "4c", 0.199, 0.2373, 0.5729], ["Se", "4c", 0.1327, 0.415, 0.7343], ["S", "2b", 0, 0.1106, 0.5], ["S", "4c", 0.1685, 0.6146, 0.2385], ["S", "4c", 0.1791, 0.76, 0.6672]], "relaxed_in": "r²SCAN+rVV10", "starting_structure": "a calculated one from the Open Quantum Materials Database"}, "values": {"band_gap_eV": 3.22, "gap_type": "indirect", "valence_top_at": "near k = (0, 0.25, 0)", "conduction_bottom_at": "Γ", "least_direct_gap_eV": 3.25, "least_direct_gap_at": "Γ", "band_gap_with_spin_orbit_eV": 3.19}, "ground_state": {"method": "r²SCAN+rVV10", "program": "dft", "energy_above_hull_meV_per_atom": 7, "band_gap_eV": 2.52, "magnetic_order": "none"}, "notes_on_the_results": {"notes": ["At their nearest, the two edges' k-points lie 0.16 Å⁻¹ apart.", "The gap with spin–orbit coupling is HSE06's, less the 0.03 eV that the coupling takes from the gap in r²SCAN on this structure."]}, "run_times": {"this_property": ["HSE06 single point with band energies (11 atoms, 42 k-points, bands at 6 k-points): 30 s on 16 vCPUs (Intel Xeon).", "r²SCAN single point, 2 runs (11 atoms): 12 s (36 k-points) and 33 s (150 k-points) on 4 vCPUs (Intel Xeon).", "r²SCAN single point with band energies (11 atoms, 36 k-points, bands at 85 k-points): 18 s on 16 vCPUs (Intel Xeon).", "r²SCAN single point with band energies (11 atoms, 36 k-points, bands at 29 k-points): 24 s on 4 vCPUs (Intel Xeon).", "r²SCAN+SOC single point with band energies (11 atoms, 36 k-points, with a search for the band edges over many further k-points): 56 s on 16 vCPUs (Intel Xeon).", "Together these used 32 vCPU-minutes.", "Of these, the runs added for a study of the band edges with spin–orbit coupling (methods run: r²SCAN, r²SCAN+SOC) used 24 vCPU-minutes.", "A calculation may also rest on runs that weren't added for it."]}}